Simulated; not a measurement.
{"formula": "Ti6NbAl5", "space_group": "Cmmm", "property": "plasma frequency and Fermi velocity", "method": {"name": "r²SCAN", "program": "The DFT code and BoltzTraP2 26.3.1", "known_error": "In our tests on 28 metals, its plasma frequencies missed the measured ones by 13% in the median and were mostly too high, most of all in the magnets Fe and FeSn, at 1.7 and 2.6 times the measured."}, "notes": ["BoltzTraP2 interpolated the bands from 478 irreducible k-points. The sums over the Fermi surface are at 300 K, without spin–orbit coupling. The plasma frequency is Drude's, unscreened. All electrons are taken to have one mean free path λ, which isn't calculated. Correlations that make electrons heavier are left out.", "These are the figures of the magnetic order that is given, and can change much with that order."], "caution": "The crystal's structure or ground state is in some doubt; see the notes after the results.", "structure": {"cell": {"a": 4.536, "b": 13.661, "c": 6.311}, "sites": [["Ti", "4k", 0, 0, 0.2622], ["Ti", "8n", 0, 0.3317, 0.2423], ["Nb", "2b", 0.5, 0, 0], ["Al", "2c", 0.5, 0, 0.5], ["Al", "4i", 0, 0.1547, 0], ["Al", "4j", 0, 0.1702, 0.5]], "relaxed_in": "r²SCAN", "starting_structure": "a calculated one from the Alexandria database"}, "values": {"plasma_frequency_eV": 1.94, "rms_fermi_velocity_1e5_m_per_s": 1.73, "resistivity_times_mean_free_path_1e-16_ohm_m2": 24.3, "lowest_plasma_frequency_eV": 1.89, "highest_plasma_frequency_eV": 2.02, "resistivity_times_mean_free_path_along_best_axis_1e-16_ohm_m2": 22.4, "resistivity_times_mean_free_path_along_worst_axis_1e-16_ohm_m2": 26.4, "spin_polarisation_of_current_percent": 13}, "ground_state": {"method": "r²SCAN", "program": "dft", "energy_above_hull_meV_per_atom": 42, "magnetic_order": "ferromagnetic", "kind_of_order_is_decided_in_this_method": false}, "notes_on_the_results": {"notes": ["The plasma frequency is 2.02 eV along a, 1.90 along c and 1.89 along b, with a root mean square of 1.94.", "The resistivity times λ is 22.4 × 10⁻¹⁶ Ω m² along a, 24.6 along b and 26.4 along c, with a harmonic mean of 24.3.", "The mean plasma frequency is 1.46 eV for the majority spin and 1.28 eV for the minority spin, which add in squares. In these sums the two spins have 0.49 and 0.30 states per eV and atom, with root-mean-square velocities of 1.65 and 1.85 × 10⁵ m/s. With one relaxation time, the current's spin polarisation is 13%, in favour of the majority spin.", "The remaining notes are on the crystal's structure and ground state.", "The magnetic order is undecided, since the lowest states are too close to rank with confidence. DFT often gives a metal weak moments that the real one lacks, so this one's may not be real."]}, "run_times": {"this_property": ["r²SCAN single point with band energies, 5 runs (12 atoms, 480 k-points, spin-polarised): from 22 s (bands at 80 k-points) to 38 s (bands at 478 k-points) on 16 vCPUs (AMD EPYC), summing to 2.6 min.", "BoltzTraP2, band interpolation and Boltzmann transport, 3 runs (12 atoms): from 4 s (15 bands, 80 irreducible k-points) to 6 s (16 bands, 478 irreducible k-points) on 4 vCPUs (AMD EPYC), summing to 15 s.", "Together these used 43 vCPU-minutes."]}}